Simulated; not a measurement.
{"formula": "AcHAt2", "space_group": "R3m", "property": "band gap", "method": {"name": "HSE06, without phonons or spin–orbit coupling, but for the values that name the coupling", "program": "dft", "known_error": "We have no test against measurement on compounds of At, and in our tests on ten ionic halides to which it gave 4 to 6 eV, HSE06 was 1.1 to 2.6 eV narrower than the measured band gap."}, "notes": ["The change that spin–orbit coupling makes to the gap is from HSE06 made self-consistent with it.", "Coordinates of k are in the reciprocal axes of the conventional cell.", "The remaining notes are on the crystal's structure and ground state.", "Nearly all the compounds of At from which the hull is built are copies of like elements' compounds, so a missing competing phase is likelier than usual.", "Spin–orbit coupling, left out unless a result names it, is strong in At. In our r²SCAN tests it raised four astatides' formation energies by 0.2 eV per At atom, lowered KAtF₄'s by as much, and narrowed the astatides' gaps by up to 0.9 eV."], "structure": {"cell": {"a": 4.409, "c": 24.4}, "sites": [["Ac", "3a", 0, 0, 0], ["H", "3a", 0, 0, 0.3333], ["At", "3a", 0, 0, 0.5705], ["At", "3a", 0, 0, 0.7628]], "relaxed_in": "r²SCAN+rVV10", "starting_structure": "a guess, made by putting other elements into another crystal's structure, with its cell estimated from like compounds, by learned potentials and a fit to DFT's volumes"}, "values": {"band_gap_eV": 3.88, "gap_type": "direct", "valence_top_at": "zone-boundary point k = (0, 0, 1.5)", "conduction_bottom_at": "zone-boundary point k = (0, 0, 1.5)", "least_direct_gap_eV": 3.88, "band_gap_with_spin_orbit_eV": 3.11, "least_direct_gap_with_spin_orbit_eV": 3.11}, "ground_state": {"method": "r²SCAN+rVV10", "program": "dft", "energy_above_hull_meV_per_atom": 0, "band_gap_eV": 3.52, "band_gap_with_spin_orbit_eV": 2.81, "magnetic_order": "none"}, "run_times": {"this_property": ["HSE06 single point with band energies, 2 runs (4 atoms): 16 s (32 k-points, bands at 1 k-point) and 43 s (49 k-points, bands at 5 k-points) on 16 vCPUs (Intel Xeon).", "HSE06+SOC single point with band energies (4 atoms, 32 k-points, bands at 1 k-point): 1.7 min on 32 vCPUs (Intel Xeon).", "Together these used 71 vCPU-minutes."]}}